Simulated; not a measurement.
{"formula": "K2Hg(CN)4", "space_group": "Fd-3m", "property": "the elastic constants, and the bulk, shear and Young's moduli, in HSE06+D3", "method": {"name": "small strains in HSE06, starting from the crystal as relaxed in HSE06+D3", "program": "dft", "run_in": "HSE06+D3", "as_run": ["The DFT code strained the relaxed crystal in HSE06+D3. Its stresses are corrected for a coarse k-mesh by runs of r²SCAN+rVV10."], "in_general": "The crystal is relaxed in HSE06, with D3 dispersion if its ground state is in HSE06+D3 or has layers, chains or molecules, and strained slightly along each independent direction, in its magnetic order. Each cell's atoms are relaxed on a coarse k-mesh, and r²SCAN's change of stress on a fine one corrects for that, except in magnetic, correlated or nearly gapless insulators. The moduli are Hill's means at 0 K. The DFT code relaxes the crystal and each strained cell's atoms, and gives the stresses. Our own scripts combine them and fit the constants."}, "notes": ["The DFT code strained the relaxed crystal in HSE06+D3. Its stresses are corrected for a coarse k-mesh by runs of r²SCAN+rVV10."], "values": {"bulk_modulus_in_HSE06+D3_in_GPa": 18, "shear_modulus_in_HSE06+D3_in_GPa": 3, "Young's_modulus_in_HSE06+D3_in_GPa": 7}, "structure": {"origin_choice": 2, "cell": {"a": 12.727}, "sites": [["K", "16c", 0, 0, 0], ["Hg", "8b", 0.375, 0.375, 0.375], ["C", "32e", 0.2762, 0.2762, 0.2762], ["N", "32e", 0.2238, 0.2238, 0.2238]], "relaxed_in": "HSE06+D3", "starting_structure": "a calculated one from the Materials Project"}, "notes_on_the_results": {"notes": ["Elastic constants in GPa (atoms relaxed under strains of about 1%): C₁₁ = 23.5, C₁₂ = 15.5, C₄₄ = 1.8.", "A polycrystal, by Hill's mean: bulk modulus 18.1 GPa, shear modulus 2.5 GPa, Young's modulus 7.2 GPa, Poisson's ratio 0.43.", "Held at the hybrid's lattice and not its own, and with its atoms relaxed, r²SCAN+rVV10 gives a bulk modulus of 18.5 GPa and a shear modulus of 2.1 GPa."]}, "run_times": {"this_calculation": ["r²SCAN+rVV10 relaxation in a fixed cell for the elastic constants, 3 runs (22 atoms, 4×4×4 k-mesh): from 13 s (4 steps) to 17 s (5 steps) on 16 vCPUs (AMD EPYC), summing to 44 s.", "HSE06+D3 relaxation in a fixed cell for the elastic constants, 2 runs (22 atoms, 2×2×2 k-mesh, 3 steps): 15 s each on 16 vCPUs (AMD EPYC).", "r²SCAN+rVV10 single point for the elastic constants, 2 runs (22 atoms, 2×2×2 k-mesh): 9 s each on 4 vCPUs (AMD EPYC).", "r²SCAN+rVV10 single point for the elastic constants, 2 runs (22 atoms, 4×4×4 k-mesh): 5 to 8 s each on 16 vCPUs (AMD EPYC).", "Together these used 24 vCPU-minutes."]}}